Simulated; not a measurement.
{"formula": "Cr5Rh", "space_group": "Cmmm", "property": "plasma frequency and Fermi velocity", "method": {"name": "r²SCAN", "program": "The DFT code and BoltzTraP2 26.3.1", "known_error": "In our tests on 28 metals, its plasma frequencies missed the measured ones by 13% in the median and were mostly too high, most of all in the magnets Fe and FeSn, at 1.7 and 2.6 times the measured."}, "notes": ["BoltzTraP2 interpolated the bands from 1089 irreducible k-points. The sums over the Fermi surface are at 300 K, without spin–orbit coupling. The plasma frequency is Drude's, unscreened. All electrons are taken to have one mean free path λ, which isn't calculated. Correlations that make electrons heavier are left out.", "These are the figures of the magnetic order that is given, and can change much with that order.", "The remaining notes are on the crystal's structure and ground state.", "r²SCAN puts the magnetic metals Cr, Fe and Co too low in energy beside many of their compounds, so one that has been made can seem unstable, most of all where that element is among its competing phases.", "r²SCAN can give a metal moments that are too large, or that the real one lacks, and can choose the wrong order.", "r²SCAN's large moments on Cr made several metals' volumes over 5% too large in our tests."], "structure": {"cell": {"a": 4.223, "b": 12.635, "c": 3.006}, "sites": [["Cr", "2a", 0, 0, 0], ["Cr", "4i", 0, 0.3301, 0], ["Cr", "4j", 0, 0.1651, 0.5], ["Rh", "2c", 0.5, 0, 0.5]], "relaxed_in": "r²SCAN", "starting_structure": "a calculated one from the Alexandria database"}, "values": {"plasma_frequency_eV": 3.46, "rms_fermi_velocity_1e5_m_per_s": 3.32, "resistivity_times_mean_free_path_1e-16_ohm_m2": 15.7, "lowest_plasma_frequency_eV": 3.05, "highest_plasma_frequency_eV": 3.74, "resistivity_times_mean_free_path_along_best_axis_1e-16_ohm_m2": 13.6, "resistivity_times_mean_free_path_along_worst_axis_1e-16_ohm_m2": 19.7, "spin_polarisation_of_current_percent": 31}, "ground_state": {"method": "r²SCAN", "program": "dft", "energy_above_hull_meV_per_atom": 54, "magnetic_order": "ferrimagnetic"}, "notes_on_the_results": {"notes": ["The plasma frequency is 3.74 eV along a, 3.56 along c and 3.05 along b, with a root mean square of 3.46.", "The resistivity times λ is 13.6 × 10⁻¹⁶ Ω m² along a, 14.9 along c and 19.7 along b, with a harmonic mean of 15.7.", "The mean plasma frequency is 2.80 eV for the majority spin and 2.03 eV for the minority spin, which add in squares. In these sums the two spins have 0.51 and 0.05 states per eV and atom, with root-mean-square velocities of 2.81 and 6.66 × 10⁵ m/s. With one relaxation time, the current's spin polarisation is 31%, in favour of the majority spin."]}, "run_times": {"this_property": ["r²SCAN single point with band energies, 6 runs (6 atoms, 1,080 k-points, spin-polarised): from 14 s (bands at 545 k-points) to 28 s (bands at 320 k-points) on 16 vCPUs (Intel Xeon), summing to 2.1 min.", "BoltzTraP2, band interpolation and Boltzmann transport, 3 runs (6 atoms, 13 bands): from 10 s (161 irreducible k-points) to 13 s (1,089 irreducible k-points) on 4 vCPUs (Intel Xeon), summing to 33 s.", "Together these used 36 vCPU-minutes."]}}